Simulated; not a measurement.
{"material": "amorphous B₀.₆Sc₀.₄O₁.₅ on monolayer WSe₂", "family": "amorphous insulators on monolayer channels", "design": {"channel": "WSe2", "host": "B", "guest": "Sc", "share": 0.4, "nitrogen": 0}, "what": "band alignment of amorphous B₀.₆Sc₀.₄O₁.₅ and monolayer WSe₂, as the mean of 16 stacks", "method": "A stack is periodic, with one perfect trigonal prismatic sheet of 12 formula units between the two faces of a film of the insulator. The film was melted and quenched alone by the learned potential PET-MAD, with every mass set to 25 u, and four hydrogens on each face, which extra anions balance (two H₂O in an oxide). Restraints kept it within 21 Å, the anions apart, and each hydrogen on an anion near its face. That potential, with D3's dispersion, laid the sheet on the film and set the stack's height. Then r²SCAN+rVV10 relaxed its atoms for up to about eight steps at Γ, and r²SCAN at one other k-point lined up the sheet and the film's middle by the potentials at their atoms. The insulator's edges are medians over 6 cells of the glass alone, which PET-MAD quenched and r²SCAN relaxed. They are from PBE0 with 1/ε∞ of exact exchange, in one snapshot of PET-MAD's zero-point and 300 K vibrations. The sheet is cut from the 2H crystal, as r²SCAN+rVV10 relaxes that. Its edges are the free sheet's in HSE06, each moved as spin–orbit coupling moves r²SCAN's. The code is our DFT code, but for the crystal, the spin–orbit shifts and the glass's ε∞, which are VASP's. The optical permittivity is from r²SCAN in VASP.", "check_against_measurements": {"summary": "This method failed its check, against 20 barriers for holes by photoemission on MoS₂ and WS₂ of one or more layers. A change of insulator was 1.31 eV off (root mean square), where 0.5 was allowed and predicting no change gives 1.28. The values were 1.0 eV off, and the worst, one each of TiO₂ and ZnO, 2.5 eV. Three changes of channel on silica were 0.95 eV off, against 0.57. Six conduction edges by internal photoemission were from 0.4 eV too low to 1.4 eV too high. These figures are from before hydrogen was tethered to the anions in the melt. The channel's gap, which the barrier for electrons subtracts, is unchecked, as are the density, the permittivity and the bonds.", "properties": {}}, "caveats": ["The barriers rest on the dipoles of the film's faces, which the potential and the assumed amount of hydrogen set, and the standard errors leave that out. The potential feels no long-range field, and nothing keeps a film unpolarised. So a stack's barriers are for the film's middle, between faces whose own can differ by 2 eV. An insulator that is grown on a sheet may meet it quite differently, and its screening of the sheet's gap isn't included.", "A stack has a gap if r²SCAN gives it over 0.3 eV at its one k-point. The others are averaged in, and the mean is unsound if they are the majority.", "By our own rule, a cell is partly crystallised if its cations' strongest Bragg peak is over half a perfect crystal's. Glassy ones have 0.15 to 0.4 of it, and some lie between.", "The hybrid's gaps of these glasses can miss those of real films by about 2 eV either way. Silica's is 9.9 eV against a measured 8.9 (Afanas'ev and Stesmans, 2000).", "The quick quench leaves defects in some films, such as molecules of water, or silicon with under four anions."], "percent_of_stacks_with_a_gap": 100.0, "channel_gap_ev": 1.763, "values": {"electron_barrier_ev": 2.166, "hole_barrier_ev": 3.831, "insulator_gap_ev": 7.759, "density_g_cm3": 2.461, "optical_permittivity": 2.789}, "standard_errors_of_sampling": {"electron_barrier_ev": 0.114, "hole_barrier_ev": 0.119, "insulator_gap_ev": 0.144, "density_g_cm3": 0.046, "optical_permittivity": 0.032}, "standard_deviation_between_stacks_ev": 0.329, "with_the_glass_edges_from": {"r2scan": {"electron_barrier_ev": 0.887, "hole_barrier_ev": 2.134}, "hse06": {"electron_barrier_ev": 1.47, "hole_barrier_ev": 2.901}, "dielectric_dependent_pbe0_at_rest": {"electron_barrier_ev": 2.216, "hole_barrier_ev": 3.987}}, "partly_crystallised_but_counted_with_the_rest": {"stacks": "0 of 16", "cells_of_the_glass": "0 of 6"}, "estimate_for_four_sheets": {"how": "No such stack was calculated. Four free sheets' edges are placed by the potentials at their outermost sheet's atoms, in the monolayer's line-up. They are from a 6×6 k-mesh, which can widen the gap by about 0.1 eV.", "electron_barrier_ev": 2.282, "hole_barrier_ev": 3.888, "channel_gap_ev": 1.59}, "definitions": "The barrier for holes is the channel's valence edge less the insulator's, and that for electrons is the insulator's conduction edge less the channel's. By our own rule, the glass's valence edge passes over one filled level for every 20 anions, which in oxides usually puts it 0.2 to 0.7 eV under the highest, and with nitrogen can put it further. Its conduction edge passes over up to as many empty levels that are spread over fewer than ten atoms.", "run_times": ["r²SCAN and HSE06 on the channel in our DFT code, 2 runs (3 to 12 atoms): 24 to 45 s each on 16 vCPUs (AMD EPYC, Intel Xeon).", "melt, quench and vibrations of the glass with PET-MAD, 6 runs (120 atoms): 2,357 to 3,299 s each on 4 vCPUs (AMD EPYC).", "r²SCAN relaxation of the glass in our DFT code, 6 runs (120 atoms): 150 to 556 s each on 16 vCPUs (AMD EPYC).", "levels of the glass in our DFT code, once with HSE06 and twice with dielectric-dependent PBE0, 6 runs (120 atoms): 279 to 596 s each on 16 vCPUs (AMD EPYC, Intel Xeon).", "melt and quench of the film with PET-MAD, 16 runs (157 atoms): 1,929 to 2,889 s each on 4 vCPUs (AMD EPYC).", "relaxation of the sheet on the film with PET-MAD and D3, 16 runs (193 atoms): 492 to 846 s each on 4 vCPUs (AMD EPYC).", "r²SCAN+rVV10 relaxation of the stack in our DFT code, 16 runs (193 atoms): 77 to 153 s each on 16 vCPUs (AMD EPYC, Intel Xeon)."]}